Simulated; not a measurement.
{"property": "formation energy and charge levels of a defect in a 2D semiconductor or insulator", "host": "monolayer WSi₂N₄ (MoSi₂N₄ type (α₁))", "formula": "WSi2N4", "defect": "W on an inner site of N", "symbol": "W_N(inner)", "series": ["Atoms on an inner site of N, in monolayer WSi₂N₄, with what is put in changing", "Monolayers with W on the site of an anion, with the host changing"], "method": "Plane-wave PAW DFT in our DFT code, on a free-standing monolayer that repeats only in its plane, with no symmetry and no vibrations. r²SCAN+rVV10 made 73 rough relaxations in a cell of 112 sites at one k-point, from different sites, remade bonds, random moves and net spins, and from the lowest neutral shapes among 120 relaxations in the learned potential PET-MAD and in another. r²SCAN+rVV10 relaxed the lowest few at each charge in the main cell of 252 sites at Γ, and HSE06, which has no dispersion here, relaxed the lowest few of those, and each charge's shape at the next. r²SCAN+rVV10 also tried HSE06's lowest. rev-vdW-DF2 relaxed only r²SCAN+rVV10's lowest, or failing that HSE06's. Each of these three functionals has its own lattice, which is held. Forces were brought under 0.025 eV/Å. The charges from −2 to +2 were tried. The screened hybrid is a single point on HSE06's structure. It is r²SCAN with a share of exact exchange that follows the sheet's calculated screening, from 11% at short range to 100% at long range. Spin–orbit coupling is only in the values that name it, which are single points with any moment along the normal. Each listed charge's lowest state in the main cell was tested by our DFT code's search for lower electronic states. A charged cell is corrected to a lone defect by our own form of the dielectric-slab correction (after Komsa and others, Phys. Rev. X 4, 031044), with r²SCAN+rVV10's static polarisabilities and the far atoms' potentials.", "lab_check_and_known_error": "This kind missed its lab check for levels, sites and ionisation energies, and passed it for the type of doping. The levels were measured by tunnelling in Mo and W dichalcogenides on substrates, while these sheets are free, and are themselves uncertain by 0.1 to 0.35 eV. With spin–orbit shifts added, HSE06's one-electron levels missed 21 measured depths by 0.30 eV on average (14% of the gap, against a mark of 10%), mostly by being shallower, and ordered 87% of clearly different pairs rightly. Its charge transition levels missed 12 by 0.29 eV (15%), the screened hybrid's by 0.27 (14%), and both ordered only 55% rightly. HSE06 had the measured type of doping in 24 of 26 cases, and the site, shape or spin in 10 of 14, some of them measured on thicker crystals, and two hosts' ionisation energies missed by 3% on average. Before doubtful measurements were set aside those were 25 of 29, 10 of 15 and, for three hosts, 6%. No formation energy was checked against a measurement. In r²SCAN+rVV10, and mostly in Mo and W dichalcogenides, a cell about twice as large moved formation energies and levels by 0.02 eV on average (under 1% of the mean energy or gap), though a shallow carrier's can move by 0.2. In that functional VASP repeated 49 formation energies to 0.02 eV on average (0.7% of their mean size), and 99 levels to under 0.01 eV (0.3% of the gap). In 59 cases from across this kind, a search with three times the starts found an HSE06 state that was over 0.1 eV lower (4% of a typical gap) at 10 of 195 charges, by up to 0.85 eV, though at none in a Mo or W dichalcogenide.", "definitions": "A defect counts as named while its guests stay near their sites and no other atom leaves its own by most of a bond. Other defects of the same atoms, such as swaps, weren't searched in full. Charge transition levels are thermodynamic, between the lowest shapes and spins found at each charge, and include the weakly screened energy of charging a sheet in vacuum. Of the band gaps, only the screened hybrid's and G₀W₀'s have that energy too, so a level just beyond another method's edge (a negative depth) can be inside a free sheet's gap. The screened hybrid's depths can be a few tenths of an eV too large, as its gap is mostly wider than G₀W₀'s and lacks spin–orbit coupling. A substrate or a dielectric would narrow the gap, and make donors and acceptors shallower. A carrier spreads over the cell if its mean weight on the outer half of the atoms is over 60% of that on all. A charge that is only such a carrier isn't counted, and a method that doesn't hold a charge has no value for its levels. A defect that is positive at mid-gap acts as a donor, and one that is negative as an acceptor, while a neutral one may still be a deep trap. There two charges are given where a level lies within 0.1 eV, and a neutral defect's spread carrier counts as given up. The screening length is 2π times the in-plane polarisability. One-electron levels are Kohn–Sham eigenvalues above that method's valence band, aligned by the far atoms with no charge correction. They're among the ten bands on either side of the last filled one, less those that spread over the cell. Without spin or spin–orbit coupling each holds two electrons. HSE06's solid reservoirs have r²SCAN+rVV10's cells, which are scaled to its own minimum unless they hold layers, chains or molecules. In a limit that is rich in one of the host's elements, the monolayer sets the other's, and no further compound is considered. A method in which the monolayer is unstable against its elements has no such limits. Heights count from the bent sheet, and nearest atoms are in Å from the defect's middle, with z along the normal. Moments are Hirshfeld's. A small v is a vacancy.", "notes": ["At the charge +2, r²SCAN+rVV10 didn't hold a further hole at the defect."], "host_values": {"lattice_constants_Å": {"HSE06": [2.889], "r²SCAN+rVV10": [2.892], "rev-vdW-DF2": [2.907]}, "bonds_in_HSE06_Å": {"Si–N": [1.73, 1.74], "W–N": [2.08]}, "band_gap_eV": {"HSE06": 2.64, "screened hybrid": 3.26, "r²SCAN+rVV10": 2.24, "rev-vdW-DF2": 2.08, "r²SCAN+rVV10 with spin–orbit coupling": 2.23, "G₀W₀ from r²SCAN, on HSE06's structure": 3.07}, "valence_band_from_the_vacuum_eV": {"HSE06": -5.48, "screened hybrid": -5.79, "r²SCAN+rVV10": -5.22, "rev-vdW-DF2": -5.35, "r²SCAN+rVV10 with spin–orbit coupling": -5.22}, "static_screening_length_in_r²SCAN+rVV10_Å": 46.8, "formation_energy_eV_per_formula_unit": {"HSE06": -7.08, "r²SCAN+rVV10": -7.95, "rev-vdW-DF2": -7.24}}, "formation_energy_when_neutral_eV": {"from bcc W and N₂ gas": {"HSE06": 8.45, "r²SCAN+rVV10": 8.83, "rev-vdW-DF2": 8.12}}, "charge_with_the_Fermi_level_at_mid_gap": {"HSE06": "0", "screened hybrid": "0", "r²SCAN+rVV10": "0", "rev-vdW-DF2": "0"}, "charges_stable_within_the_gap": {"HSE06": [1, 0, -1], "screened hybrid": [1, 0, -1]}, "charge_transition_levels": [{"transition": "(+1/0)", "from_the_vacuum_eV": {"HSE06": -5.09, "screened hybrid": -5.08, "r²SCAN+rVV10": -5.02, "rev-vdW-DF2": -5.15, "r²SCAN+rVV10 with spin–orbit coupling": -5.01}, "above_the_valence_band_eV": {"HSE06": 0.39, "screened hybrid": 0.71, "r²SCAN+rVV10": 0.19, "rev-vdW-DF2": 0.19, "r²SCAN+rVV10 with spin–orbit coupling": 0.21}, "below_the_conduction_band_eV": {"HSE06": 2.25, "screened hybrid": 2.55, "r²SCAN+rVV10": 2.05, "rev-vdW-DF2": 1.89, "r²SCAN+rVV10 with spin–orbit coupling": 2.02}}, {"transition": "(0/-1)", "from_the_vacuum_eV": {"HSE06": -3.61, "screened hybrid": -3.55, "r²SCAN+rVV10": -3.6, "rev-vdW-DF2": -3.96, "r²SCAN+rVV10 with spin–orbit coupling": -3.6}, "above_the_valence_band_eV": {"HSE06": 1.87, "screened hybrid": 2.24, "r²SCAN+rVV10": 1.62, "rev-vdW-DF2": 1.39, "r²SCAN+rVV10 with spin–orbit coupling": 1.61}, "below_the_conduction_band_eV": {"HSE06": 0.77, "screened hybrid": 1.02, "r²SCAN+rVV10": 0.62, "rev-vdW-DF2": 0.69, "r²SCAN+rVV10 with spin–orbit coupling": 0.62}}, {"transition": "(-1/-2)", "from_the_vacuum_eV": {"HSE06": -2.49, "screened hybrid": -2.52, "r²SCAN+rVV10": -2.43, "rev-vdW-DF2": -2.38, "r²SCAN+rVV10 with spin–orbit coupling": -2.4}, "above_the_valence_band_eV": {"HSE06": 3.0, "screened hybrid": 3.27, "r²SCAN+rVV10": 2.79, "rev-vdW-DF2": 2.97, "r²SCAN+rVV10 with spin–orbit coupling": 2.81}, "below_the_conduction_band_eV": {"HSE06": -0.36, "screened hybrid": -0.01, "r²SCAN+rVV10": -0.55, "rev-vdW-DF2": -0.89, "r²SCAN+rVV10 with spin–orbit coupling": -0.58}}], "agreement_of_the_methods": "HSE06, r²SCAN+rVV10 and rev-vdW-DF2 agree on the sign of the formation energy from the elements, and span 0.71 eV, or 8% of the largest. HSE06, screened hybrid, r²SCAN+rVV10 and rev-vdW-DF2 agree on its charge at mid-gap. From the vacuum, the 4 functionals' (+1/0) levels span 0.13 eV, or 5% of HSE06's gap. From the vacuum, the 4 functionals' (0/-1) levels span 0.41 eV, or 16% of HSE06's gap. From the vacuum, the 4 functionals' (-1/-2) levels span 0.14 eV, or 5% of HSE06's gap.", "states": [{"charge": 1, "method": "HSE06", "net_spin_μB": 0, "structure": "One Si lies 1.66 Å outwards and 0.06 Å sideways from a site of Si, with 3 N at 1.98 (×2) and 2.00 Å and 1 W at 2.82 Å. One W lies 0.65 Å outwards and 0.59 Å sideways from a site of N, with 5 N at 2.19, 2.29 (×2) and 2.35 (×2) Å, 4 W at 2.49 (×2), 2.93 and 3.28 Å and 5 Si at 2.75 (×2), 2.82 and 3.12 (×2) Å. From it, that site's other neighbours are 1 N at 3.24 Å. Those two sites are 1.74 Å apart, one above the other.", "Bader_charges_e": ["Si +1.61", "W +1.04"], "one_electron_levels_in_the_gap_eV": {"HSE06": ["1.31: empty, 65% on W, 26% on N, 9% on Si", "2.44: empty, 61% on W, 28% on N, 10% on Si"], "r²SCAN+rVV10 with spin–orbit coupling": ["0.80 (×2): empty", "1.88 (×2): empty", "2.08 (×2): empty"]}, "charge_correction_eV": 1.14, "nearest_atoms": ["Si 0.21 0.12 4.62", "W -0.36 -0.21 1.88", "N 1.43 -0.73 3.31", "N 0.09 1.60 3.31", "N -1.36 -0.78 3.74", "W 1.57 0.91 -0.03", "W 0.22 -1.61 -0.10", "W -1.29 1.00 -0.10", "N -2.57 0.07 1.36", "N -1.22 -2.26 1.36", "N 0.15 0.09 -1.31", "Si -2.78 0.09 3.14", "Si -1.31 -2.45 3.14", "Si 2.97 0.07 2.90", "Si 1.55 2.53 2.90", "N 3.02 0.07 1.19", "N 1.58 2.58 1.19", "Si -1.32 2.57 2.93", "Si 1.56 -2.43 2.93", "N -1.30 2.63 1.19", "N 1.63 -2.44 1.19"], "next_states_found": [{"higher_by_eV": {"HSE06": 0.35}, "net_spin_μB": 2, "structure": "One Si lies 1.71 Å outwards and 0.08 Å sideways from a site of Si, with 3 N at 1.99 (×2) and 2.04 Å and 1 W at 2.71 Å. One W lies 0.80 Å outwards and 0.54 Å sideways from a site of N, with 5 N at 2.13, 2.27 (×2) and 2.35 (×2) Å, 4 W at 2.60 (×2), 3.02 and 3.41 Å and 5 Si at 2.71 (×3) and 3.06 (×2) Å. From it, that site's other neighbours are 1 N at 3.39 Å. Those two sites are 1.74 Å apart, one above the other."}]}, {"charge": 0, "method": "HSE06", "net_spin_μB": 1, "structure": "One Si lies 1.67 Å outwards and 0.08 Å sideways from a site of Si, with 3 N at 1.97 (×2) and 2.01 Å and 1 W at 2.73 Å. One W lies 0.74 Å outwards and 0.52 Å sideways from a site of N, with 5 N at 2.19, 2.33 (×2) and 2.36 (×2) Å, 4 W at 2.56 (×2), 2.94 and 3.40 Å and 5 Si at 2.72 (×3) and 3.07 (×2) Å. From it, that site's other neighbours are 1 N at 3.32 Å. Those two sites are 1.74 Å apart, one above the other.", "largest_moments_μB": ["W 0.69"], "Bader_charges_e": ["Si +1.58", "W +0.96"], "one_electron_levels_in_the_gap_eV": {"HSE06": ["0.23: up, filled, 63% on W, 27% on N, 10% on Si", "2.47: up, empty, 59% on W, 29% on N, 12% on Si", "0.09: down, filled, 64% on W, 30% on N, 6% on Si", "2.05: down, empty, 56% on W, 28% on N, 16% on Si", "2.63: down, empty, 62% on W, 28% on N, 10% on Si"], "r²SCAN+rVV10 with spin–orbit coupling": ["0.06: filled", "0.16: filled", "0.37: filled", "1.47: empty", "1.94: empty", "2.09: empty", "2.19: empty"]}, "nearest_atoms": ["Si 0.19 0.11 4.64", "W -0.32 -0.19 1.98", "N 0.09 1.63 3.38", "N 1.45 -0.74 3.38", "N -1.39 -0.80 3.79", "W 1.55 0.90 -0.01", "W 0.16 -1.61 -0.10", "W -1.31 0.94 -0.10", "N -2.58 0.06 1.34", "N -1.24 -2.27 1.34", "N 0.14 0.08 -1.31", "Si -1.32 -2.44 3.12", "Si -2.77 0.07 3.12", "Si 2.95 0.07 2.92", "Si 1.53 2.53 2.92", "Si -1.33 2.55 2.93", "Si 1.54 -2.43 2.93", "N 3.01 0.06 1.21", "N 1.56 2.57 1.21", "N -1.32 2.59 1.20", "N 1.59 -2.44 1.20"]}, {"charge": -1, "method": "HSE06", "net_spin_μB": 0, "structure": "One Si lies 1.66 Å outwards and 0.12 Å sideways from a site of Si, with 3 N at 1.94 (×2) and 2.06 Å and 1 W at 2.65 Å. One W lies 0.82 Å outwards and 0.52 Å sideways from a site of N, with 5 N at 2.16, 2.35 (×2) and 2.41 (×2) Å, 3 W at 2.61 (×2) and 2.97 Å and 5 Si at 2.66 (×3) and 3.00 (×2) Å. From it, that site's other neighbours are 1 N at 3.39 Å. Those two sites are 1.74 Å apart, one above the other.", "Bader_charges_e": ["Si +1.55", "W +0.76"], "one_electron_levels_in_the_gap_eV": {"HSE06": ["0.38: filled, 64% on W, 28% on N, 8% on Si", "0.97: filled, 60% on W, 26% on N, 14% on Si"], "r²SCAN+rVV10 with spin–orbit coupling": ["0.41 (×2): filled", "1.03 (×2): filled", "2.17 (×2): empty"]}, "charge_correction_eV": 1.15, "nearest_atoms": ["Si 0.22 0.13 4.63", "W -0.33 -0.19 2.06", "N 1.48 -0.74 3.44", "N 0.10 1.65 3.44", "N -1.42 -0.82 3.82", "W 1.54 0.89 0.02", "W 0.13 -1.61 -0.08", "W -1.33 0.92 -0.08", "N -2.61 0.05 1.32", "N -1.27 -2.29 1.33", "N 0.12 0.07 -1.28", "Si -2.76 0.08 3.11", "Si -1.31 -2.43 3.11", "Si -1.34 2.50 2.93", "Si 1.49 -2.41 2.93", "Si 2.95 0.06 2.94", "Si 1.53 2.52 2.94", "N 3.00 0.05 1.22", "N 1.54 2.57 1.22", "N -1.34 2.58 1.20", "N 1.57 -2.45 1.20"], "next_states_found": [{"higher_by_eV": {"HSE06": 0.3}, "net_spin_μB": 2, "structure": "One Si lies 1.68 Å outwards and 0.06 Å sideways from a site of Si, with 3 N at 1.97, 1.99 and 2.01 Å and 1 W at 2.68 Å. One W lies 0.77 Å outwards and 0.36 Å sideways from a site of N, with 5 N at 2.22, 2.31, 2.33, 2.47 and 2.78 Å, 3 W at 2.53, 2.65 and 2.83 Å and 6 Si at 2.68, 2.74, 2.83, 2.95, 3.12 and 3.25 Å. From it, that site's other neighbours are 1 N at 3.30 Å. Those two sites are 1.74 Å apart, one above the other."}]}, {"charge": -2, "method": "HSE06", "net_spin_μB": 3, "structure": "One Si lies 1.66 Å outwards from a site of Si, with 3 N at 2.00 Å and 1 W at 2.61 Å. One W lies 0.80 Å outwards from a site of N, with 3 N at 2.29 Å, 7 Si at 2.61 and 3.02 (×6) Å and 3 W at 2.66 Å. From it, that site's other neighbours are 1 N at 3.28 Å. Those two sites are 1.74 Å apart, one above the other.", "largest_moments_μB": ["W 1.96", "Si 0.08", "N 0.07", "N 0.07", "N 0.07", "Si 0.05", "Si 0.05"], "Bader_charges_e": ["Si +1.50", "W +0.72"], "one_electron_levels_in_the_gap_eV": {"HSE06": ["0.48 (×2): up, filled, 73% on W, 23% on N", "0.70 (×2): up, filled, 66% on W, 28% on N, 7% on Si", "0.87: up, filled, 54% on W, 32% on N, 14% on Si", "0.84 (×2): down, filled, 72% on W, 25% on N"], "r²SCAN+rVV10 with spin–orbit coupling": ["0.51 (×2): filled", "0.71 (×2): filled", "0.94 (×2): filled", "1.00: filled"]}, "charge_correction_eV": 4.54, "nearest_atoms": ["Si 0.00 0.00 4.66", "W 0.00 0.00 2.05", "N 1.47 -0.85 3.59", "N 0.00 1.69 3.59", "N -1.47 -0.85 3.59", "W 1.46 0.84 0.00", "W 0.00 -1.69 0.00", "W -1.46 0.84 0.00", "N 0.00 0.00 -1.23", "Si -1.44 2.48 2.98", "Si 1.43 -2.49 2.98", "Si 2.87 0.00 2.98", "Si 1.44 2.48 2.98", "Si -2.87 0.00 2.98", "Si -1.43 -2.49 2.98", "N -1.45 2.53 1.25", "N 1.47 -2.52 1.25", "N 2.92 -0.01 1.25", "N 1.45 2.53 1.25", "N -2.91 -0.01 1.25", "N -1.47 -2.52 1.25"], "next_states_found": [{"higher_by_eV": {"HSE06": 0.33}, "net_spin_μB": 1, "structure": "One Si lies 1.67 Å outwards and 0.12 Å sideways from a site of Si, with 3 N at 1.94 (×2) and 2.06 Å and 1 W at 2.61 Å. One W lies 0.86 Å outwards and 0.41 Å sideways from a site of N, with 5 N at 2.20, 2.33 (×2), 2.51 and 2.69 Å, 5 Si at 2.61, 2.67 (×2), 2.92 and 2.98 Å and 3 W at 2.61, 2.67 and 2.91 Å. From it, that site's other neighbours are 1 N at 3.39 Å. Those two sites are 1.74 Å apart, one above the other."}]}], "lowest_neutral_shapes_of_the_search": [{"method": "r²SCAN+rVV10, roughly, in the small cell", "above_the_lowest_eV": 0.0, "net_spin_μB": 1, "structure": "One Si lies 1.68 Å outwards and 0.06 Å sideways from a site of Si, with 3 N at 1.98 (×2) and 2.02 Å and 1 W at 2.74 Å. One W lies 0.73 Å outwards and 0.53 Å sideways from a site of N, with 5 N at 2.20, 2.34 (×2) and 2.36 (×2) Å, 4 W at 2.56 (×2), 2.94 and 3.40 Å and 5 Si at 2.73 (×3) and 3.08 (×2) Å. From it, that site's other neighbours are 1 N at 3.33 Å. Those two sites are 1.73 Å apart, one above the other."}, {"method": "r²SCAN+rVV10, roughly, in the small cell", "above_the_lowest_eV": 0.66, "net_spin_μB": 1, "structure": "One Si lies 1.70 Å outwards and 0.08 Å sideways from a site of Si, with 3 N at 1.93 and 2.01 (×2) Å and 1 W at 2.79 Å. One W lies 0.69 Å outwards and 0.48 Å sideways from a site of N, with 5 N at 2.24 (×2), 2.42 and 2.48 (×2) Å, 3 W at 2.44, 2.74 and 2.77 Å and 5 Si at 2.72, 2.74, 2.79, 3.09 and 3.13 Å. From it, that site's other neighbours are 1 N at 3.28 Å. Those two sites are 1.73 Å apart, one above the other."}, {"method": "r²SCAN+rVV10, roughly, in the small cell", "above_the_lowest_eV": 0.99, "net_spin_μB": 3, "structure": "One Si lies 1.73 Å outwards and 0.05 Å sideways from a site of Si, with 3 N at 1.98, 2.01 and 2.04 Å and 1 W at 2.68 Å. One W lies 0.80 Å outwards and 0.34 Å sideways from a site of N, with 4 N at 2.19, 2.25, 2.31 and 2.50 Å, 3 W at 2.55, 2.73 and 2.85 Å and 6 Si at 2.68, 2.76, 2.89, 2.92 and 3.17 (×2) Å. From it, that site's other neighbours are 1 N at 3.37 Å. Those two sites are 1.73 Å apart, one above the other."}], "run_times": ["r²SCAN+rVV10 single point in our DFT code (112 atoms): 21 s on 4 vCPUs (AMD EPYC).", "r²SCAN+rVV10 rough relaxations of the search, up to eight in turn, in our DFT code, 16 runs (112 atoms): 73 to 4,423 s each on 4 vCPUs (AMD EPYC, Intel Xeon).", "relaxations with a learned potential, and not DFT (112 atoms): 13 s on one shared H100.", "relaxations with the learned potential PET-MAD, and not DFT (112 atoms): 339 s on 16 vCPUs (AMD EPYC).", "r²SCAN+rVV10 single point in our DFT code, 6 runs (252 atoms): 49 to 187 s each on 16 vCPUs (AMD EPYC, Intel Xeon).", "r²SCAN+rVV10 relaxation in our DFT code, 9 runs (252 atoms): 103 to 705 s each on 16 vCPUs (AMD EPYC, Intel Xeon).", "HSE06 single point in our DFT code (252 atoms): 15 s on one H200.", "HSE06 relaxation in our DFT code, 5 runs (252 atoms): 13 to 23 s each on one H200.", "HSE06 relaxation in our DFT code, 2 runs (252 atoms): 623 to 1,152 s each on 16 vCPUs (AMD EPYC).", "HSE06 relaxation in our DFT code, 2 runs (252 atoms): 42 to 119 s each on one H100.", "HSE06 search for a lower electronic state in our DFT code, 3 runs (252 atoms): 50 to 99 s each on one H200.", "r²SCAN+rVV10 search for a lower electronic state in our DFT code, 4 runs (252 atoms): 431 to 840 s each on 16 vCPUs (AMD EPYC, Intel Xeon).", "screened hybrid single point in our DFT code (252 atoms): 31 s on one H200.", "screened hybrid single point with a search for a lower electronic state in our DFT code, 3 runs (252 atoms): 60 to 130 s each on one H200.", "rev-vdW-DF2 single point in our DFT code (252 atoms): 57 s on 16 vCPUs (AMD EPYC).", "rev-vdW-DF2 relaxation with a search for a lower electronic state in our DFT code, 4 runs (252 atoms): 160 to 610 s each on 16 vCPUs (AMD EPYC, Intel Xeon).", "r²SCAN+rVV10 spin–orbit single point in our DFT code (252 atoms): 18 s on one H200.", "r²SCAN+rVV10 spin–orbit single point with a search for a lower electronic state in our DFT code, 3 runs (252 atoms): 22 to 48 s each on one H200.", "HSE06 search for a lower electronic state in our DFT code (252 atoms): 57 s on one H100.", "screened hybrid single point with a search for a lower electronic state in our DFT code (252 atoms): 164 s on one H100.", "r²SCAN+rVV10 spin–orbit single point with a search for a lower electronic state in our DFT code (252 atoms): 67 s on one H100."]}